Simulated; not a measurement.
{"fragment": "CCH2CH2C", "formula": "C4H4", "face": "Ru(0001)", "about": "Part of a network of reactions for the thermal atomic layer deposition of Ru on itself. The slab was cut from the crystal at rev-vdW-DF2's lattice (a = 2.711, c = 4.276 Å), and is 6.4 Å thick, with its lowest 50% of atoms held. In rev-vdW-DF2's tests of this slab with Cl, CO and an adatom, a finer k-mesh than the energies' moved an energy of adsorption by up to 0.01 eV (0.5%), a wider cell (where the site was the same) by 0.01 eV (0.6%), and more held layers by 0.07 eV (3.3%), where the percentages are of those energies' mean size.", "method": "Plane-wave PAW DFT. rev-vdW-DF2 made the structures and vibrations, from starts that learned potentials proposed, and r²SCAN+rVV10, optB88-vdW and RPBE are single points on those structures. optB88-vdW is close kin to rev-vdW-DF2, so their agreement shows little, and RPBE has no dispersion, so it binds large fragments too weakly. A star marks what is adsorbed. Each fragment is alone in its cell on a clean face, where a film that grows is crowded and rough. Energies are electronic, with no zero-point energy unless they say so. The slab is Ru64, with its lowest 32 atoms held, in a cell of 1.02 nm² by 22.5 Å, with a dipole correction. Its k-mesh is 2×2 shifted for structures and 3×3 shifted for energies, which are extrapolated from a Gaussian smearing of 0.2 eV. Each energy had a search for lower electronic states. rev-vdW-DF2's also tested for a magnet, and the other methods have spin only where it found one. Free molecules and solids were relaxed in rev-vdW-DF2 too, in cells and meshes of their own, and each method has one cutoff for them and the slab. Atoms count as bonded within 1.22 times the sum of their covalent radii plus 0.1 Å, and hollows of different stacking aren't told apart. Wavenumbers are with the slab held still, so by the reduced mass the stretch of a bond to one of its atoms is too low, by up to about half where that atom is much the lighter.", "search": "The learned potential PET-MAD relaxed 112 starts, which were made by docking it at random sites. It then tried 64 changes to the lowest. Another learned potential relaxed 144 more starts. DFT relaxed 2 of the proposed structures.", "known_errors": ["Against 9 binding energies of H, O and small molecules on Ru, Rh and Ir, derived from measurements, the mean absolute error was 0.33 eV (29% of the mean size) in rev-vdW-DF2, 0.49 (43%) in r²SCAN+rVV10, 0.33 (29%) in optB88-vdW and 0.29 (25%) in RPBE. In rev-vdW-DF2, all of them were too strong. RPBE's error is mostly that of NH₃ and two alkanes, which it binds too weakly or not at all. In rev-vdW-DF2, 7 differences between them of over 0.2 eV (0.61 on average) were 25% off, and 100% had the right sign. So rev-vdW-DF2 missed our pass mark (0.2 eV and 25%, with differences under 50% off and 85% right in sign). Trends between faces are barely tested. No measured case had a halogen, a precursor or a large ligand, or was on Mo or a compound.", "A random 75 early fragments were searched again, about three times as hard and from another seed. In rev-vdW-DF2 that found a state over 0.1 eV lower (3% of a mean formation energy) in 6 of them, by at most 0.8 eV. The larger ones among them had had about 50 to 65 starts on PET-MAD, where later ones have 112."], "first_starts_that_became_something_else_on_PET-MAD": {"CCH2CHC* + H*": 14, "CCH2CC* + 2 H*": 3, "CHCHCH2C*": 3, "CHCCH2C* + H*": 3}, "formation_energy_eV": {"reaction": "4 CH4(g) → CCH2CH2C* + 6 H2(g)", "rev-vdW-DF2": 2.76, "r²SCAN+rVV10": 3.13, "optB88-vdW": 2.88, "RPBE": 4.18, "range": "1.42 eV, 44% of their mean size (0.37 eV without RPBE)", "signs": "agree"}, "in_rev-vdW-DF2": {"bonded": "C to 3 Ru (×2)", "bonds_to_the_slab_Å": {"C1–Ru(s)": [2.01, 2.03, 2.04], "C8–Ru(s)": [2.01, 2.03, 2.04]}, "own_bonds_Å": {"C1–C2": 1.51, "C2–H3": 1.1, "C2–H4": 1.1, "C2–C5": 1.57, "C5–H6": 1.1, "C5–H7": 1.1, "C5–C8": 1.51}, "bader_charge_e": -0.8, "bader_charges_e": {"C1": -0.49, "C2": 0.04, "H3": 0.03, "H4": 0.02, "C5": 0.04, "H6": 0.02, "H7": 0.03, "C8": -0.5}, "work_function_eV": {"clean": 5.3, "with_it": 4.75}, "d_band_centre_of_the_bonded_atoms_when_clean_eV": -1.46, "largest_move_of_a_slab_atom_Å": 0.12, "wavenumbers_cm-1": "90 142 218 365 376 394 445 528 652 739 869 912 1019 1034 1095 1154 1175 1246 1391 1403 2915 2922 2946 2962", "poses_and_their_eV_above_it_on_the_structures_mesh": [["C to 3 Ru (×2)", 0.0], ["C to 3 Ru (×2)", 0.46]], "structure_Å": "C1 0.00 0.00 1.31; C2 0.17 -0.49 2.73; H3 0.75 0.26 3.29; H4 -0.81 -0.58 3.24; C5 0.93 -1.87 2.72; H6 0.31 -2.65 3.19; H7 1.85 -1.79 3.32; C8 1.30 -2.24 1.30; Ru(s) -1.44 -0.75 0.08; Ru(s) 0.00 1.66 0.12; Ru(s) 1.38 -0.69 0.02; Ru(s) -0.07 -3.12 0.08; Ru(s) 2.73 -3.07 0.12"}, "run_times": ["a search for a fragment's poses with the learned potential PET-MAD (72 atoms): 696 s on 16 vCPUs (Intel Xeon).", "relaxations with a learned potential, and not DFT (72 atoms): 15 s on one shared H100.", "rev-vdW-DF2 relaxation of a slab, 3 runs (64 to 72 atoms): 29 to 137 s each on 16 vCPUs (AMD EPYC, Intel Xeon).", "rev-vdW-DF2 single point on a slab, with a search for lower electronic states, 3 runs (64 to 72 atoms): 16 to 310 s each on 16 vCPUs (AMD EPYC).", "r²SCAN+rVV10 single point on a slab, with a search for lower electronic states, 2 runs (64 to 72 atoms): 130 to 140 s each on 16 vCPUs (AMD EPYC).", "optB88-vdW single point on a slab, with a search for lower electronic states, 2 runs (64 to 72 atoms): 32 to 56 s each on 16 vCPUs (AMD EPYC, Intel Xeon).", "RPBE single point on a slab, with a search for lower electronic states, 2 runs (64 to 72 atoms): 24 to 46 s each on 16 vCPUs (AMD EPYC).", "rev-vdW-DF2 force constants of an adsorbate by finite differences in the DFT code, 2 runs (72 atoms): 496 to 528 s each on 16 vCPUs (AMD EPYC)."]}